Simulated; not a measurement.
{"film": "amorphous In–Hf–Zn oxide (In:Hf:Zn = 3:1:2)", "defect": "an oxygen vacancy", "series": "Oxygen vacancies in amorphous In–Hf–Zn oxide (In:Hf:Zn = 3:1:2), from site to site", "method": "Plane-wave PAW DFT in our DFT code, at the one k-point (¼, ¼, ¼) and at the film's own fixed lattice. r²SCAN found the structures, with the middle of a smooth cutoff at 330 eV in the searches and then at 540 eV. HSE06, DD-PBE0 and HISS are single points at those structures, at 510 eV. DD-PBE0 has 1/ε∞ = 0.251 of exact exchange, by the film's calculated ε∞, and HISS is a double range-separated hybrid. An even number of electrons was relaxed without spin, and then tested for a lower magnetic state in r²SCAN, but in the hybrids only at saddles with a narrow gap. \"HSE06, relaxed\" is no single point, but has each structure converged again in HSE06. At each charge DFT relaxed starting structures about the site, and for a full shell that stayed there a learned potential proposed more. The lowest form at the site was taken, which needn't be the lowest in the cell. Where hops were searched, it then settled, step by step, into any lower minimum that it reaches with its electrons kept, either over less than 0.2 eV or, if that minimum is no hop away, by a way no higher than its lowest hop. Values are for the settled form unless they say otherwise. A vacancy lies at that O site of the perfect film which is left over when all O are matched to those by the least movement, so it can move while trapped electrons stay on some of the same metals. An ionised one often settles at another site, and its main level then includes that move. Annealing, which wasn't done, would let an ionised one find lower sites and the glass close up further about it, and so raise its levels. Where no other start held two electrons, some moved metals or an O by 1 to 3 Å to make room for them, and how fast such a form arises is unknown. A formation energy has the Fermi level at the conduction edge, counts O from ½O₂ and H from ½H₂ at rest, and has Kumagai and Oba's correction for a charge's images. A level (q/q′) is the Fermi level at which those charges tie. Levels are counted from the same method's conduction edge in the perfect cell, with its atoms at rest, so a negative one is in the gap and a positive one in the band. That edge is at Γ, from a 2×2×2 mesh. Electrons that spread over more than a quarter of the atoms are the band's, and give no value. Atoms' shares and charges, lengths and harmonic wavenumbers are r²SCAN's. A free energy adds the ideal gas and three modes for each atom that comes or goes, and no other change in the film's vibrations or edges. To see whether the glass itself had relaxed, each full shell's form was undone, with any missing O put back in the best of up to 25 holes. A form one hop away wasn't, and may include such a gain. It's the end of one of the lowest few hops, and others may end lower. A metal counts as bonded to O and to H within 2.65 and 2.45 Å for In, 2.75 and 2.45 Å for Hf and 2.5 and 2.25 Å for Zn. A bond to O is broken or made if it passes that by 0.15 Å on both sides. Coordinates are in Å from the O, the vacant site, the H or the middle of two H.", "film's_making": "The film is modelled by 6 cubic and periodic cells of 145 atoms, with no surface and no hydrogen of their own. They're fully oxidised (In at +3, Hf at +4, Zn at +2), so no cation dopes them, and they have no carriers. A learned potential cooled each from a melt, at 30 K/ps from 1,900 to 700 K, at no pressure. Its cations began mixed at random, and cells so small can't show whether they would separate. 1 more of this film's cells was dropped for beginning to crystallise. r²SCAN relaxed the cells to zero pressure, though a cube keeps a shear stress, mostly of 1 to 2 GPa, and aged them: it put a vacancy (neutral, and +2) or a proton at each O, or a hydride beside each metal atom, relaxed, undid that and relaxed again, and kept forms that were over 0.04 eV lower with no O–O or metal–metal bond. A wider search can still find lower ones. A sputtered or ALD film isn't made so, and its structure may differ.", "known_errors": "A random sample of defects was repeated, across some tens of amorphous oxides of In or Sn with various other cations. At the same structures, 34 r²SCAN levels differed in VASP by 0.03 eV, and 70 formation energies by 0.05 (root mean squares; 2 and 4% of the gap). From each method's conduction edge, 136 levels lay on average 0.53 eV higher in r²SCAN than in the RPA with G₀W₀'s edge, and 0.38 higher in HSE06 (20 and 14% of G₀W₀'s gap). DD-PBE0's and HISS's differed from the RPA's by 2 and 4% of it (root mean squares), though their gaps are 19 and 23% wider. None of those was a one-electron level, or that of a hydroxyl's own search. The following tests are of the same methods in amorphous In–Ga–Zn oxides, and not in this film. At 34 sites r²SCAN's search was repeated with twice the effort and another seed. Of their 60 forms, 49 kept their energy within 0.05 eV. Seven came out lower, by up to 0.4 eV (about 30% of r²SCAN's gap), and four higher, by up to 0.75. Forms in five compositions were relaxed again in cells eight times as large, in r²SCAN at the lower cutoff and with no new search. Some bare vacancies then gave their electrons to the band, and fell by 0.4 to 1.5 eV (30% of r²SCAN's gap or more), so the small cell can hold forms that a film wouldn't. They were all three neutral ones whose filled level lay within 0.3 eV of the conduction edge, three of 13 from there to 0.7, and seven of nine at +1 within 0.6, but none of 13 deeper forms. With electrons kept at the defect, 39 levels moved by 0.05 eV (root mean square; 4% of that gap), and 81 formation energies by 0.06, but 20 others, in which more than five atoms move over 0.5 Å, by 0.18 (15%). Where the ionised vacancy barely stays at its site, how far it settles depends on the search. ", "lab_check": "Nothing that this method gives for defects in this film has been checked against measurements. Against six measured amorphous oxides with Sn or Mg, HSE06's gaps were on average 31% too narrow, and HISS's and DD-PBE0's 12 and 15% off (root mean squares). What follows is of the same method in oxides of In, Ga and Zn alone. We found no measured thermodynamic level or formation energy of this defect in an amorphous film, so those and their trends with composition are unchecked. In crystalline ZnO, each method makes the vacancy deep, with no stable +1 charge, as is observed. Its filled level's depth there was 32% (1.0 eV) less than its absorption peak's energy in HSE06, which misses our bar of 0.8 eV, and 9 to 11% less in DD-PBE0 and HISS. With no bar set, 53 neutral vacancies' filled levels in amorphous InGaZnO₄ were compared with the mean optical depths of states in two sorts of transistor, which were put down to vacancies only by comparison with DFT. On average HSE06's were 17 and 31% too shallow, DD-PBE0's 36 and 13% too deep, and HISS's within 15%. HSE06's gap of amorphous InGaZnO₄ is 21% under measured ones, and DD-PBE0's and HISS's are 8 to 9% over.", "cell": {"atoms": "In30 Hf10 Zn20 O85", "side_Å": 12.21, "film's_density_g/cm³": 7.16}, "site": "cell 2, site 129 (In2HfZn), an O that was chosen at random, apart from its cell's others", "that_O_in_the_perfect_film": {"its_metals_(and_how_many_O_each_has)": "Zn at 2.04 Å (4 O), In at 2.17 Å (6 O), Hf at 2.21 Å (6 O), In at 2.33 Å (6 O)", "Bader_charge_e": -1.34, "electron's_potential_energy_over_the_mean_at_O_eV": -0.01, "atoms_within_3.5_Å_xyz": "O 0.00 0.00 0.00; Zn 2.02 0.16 0.13; In -0.77 1.13 1.68; Hf -1.63 -1.40 -0.53; In 0.05 1.14 -2.03; O -1.93 0.15 -1.90; O -2.67 0.28 0.85; O 2.04 1.11 -1.63; O -0.38 -2.61 -1.39; O 2.55 -1.74 0.25; O 1.41 1.46 2.47; O -1.84 -2.39 1.25; O -0.26 3.05 1.15; O -1.14 2.78 -1.46"}, "cell's_gap_eV": {"r²SCAN": 1.65, "HSE06": 2.68, "DD-PBE0": 3.4, "HISS": 3.58, "HSE06, relaxed": 2.74}, "calculated_static_permittivity_in_the_correction": 17.2, "charges": [{"charge": "+2", "starting_structures": "28, of which 1 went to another place or bonding", "film's_change": {"furthest_move": "O by 0.90 Å", "move_over_0.5_Å": "4 O and 3 Zn", "bonds_broken": "1 In–O, 1 Hf–O and 3 Zn–O", "bonds_made": "1 In–O and 6 Zn–O"}, "atoms_within_3.5_Å_xyz": "Zn 2.14 0.35 0.32; O -2.20 0.27 0.68; In -0.76 1.36 1.84; Hf -1.84 -1.51 -0.59; O 1.58 1.58 -1.02; O -1.66 0.05 -1.94; In 0.16 1.20 -2.35; O 1.40 0.96 2.19; O 2.34 -1.56 0.30; O -0.37 -2.55 -1.31; O -1.12 2.74 -1.47; O -1.89 -2.40 1.27; In -2.88 1.61 -1.05; O -0.15 3.22 1.29", "formation_energy_eV": {"r²SCAN": 3.92, "HSE06": 4.01, "DD-PBE0": 4.68, "HISS": 5.07, "HSE06, relaxed": 4.08}, "of_which_the_images'_correction_in_r²SCAN_eV": 0.31, "a_lower_form_one_hop_away": {"hop": "the vacancy moves", "barrier_in_r²SCAN_eV": 0.62, "formation_energy_eV": {"r²SCAN": 2.19, "HSE06": 2.38, "DD-PBE0": 3.04, "HISS": 3.5, "HSE06, relaxed": 2.45}, "notes": ["This site's list of hops leaves it out, as its search keeps only one for each place and each highest saddle.", "As an exception, this one was undone too, in r²SCAN at the lower cutoff, which showed no gain of the film's own of over 0.05 eV."]}}, {"charge": "+1", "starting_structures": "4, of which 2 gave electrons to the conduction band", "trapped_electrons": {"of_the_highest_filled_level": "In with 4 O has 34% (and gains 0.56 e)"}, "film's_change": {"furthest_move": "O by 0.92 Å", "move_over_0.5_Å": "2 O, 2 Zn and 1 In", "bonds_broken": "1 In–O and 1 Zn–O", "bonds_made": "2 Zn–O"}, "trapped_electrons'_Kohn–Sham_level_eV": {"r²SCAN": -0.8, "HSE06": -1.35, "DD-PBE0": -2.04, "HISS": -1.94, "HSE06, relaxed": -1.32}, "formation_energy_eV": {"r²SCAN": 4.54, "HSE06": 4.54, "DD-PBE0": 4.89, "HISS": 5.36, "HSE06, relaxed": 4.58}, "of_which_the_images'_correction_in_r²SCAN_eV": 0.09}, {"charge": "0", "starting_structures": "32, of which 4 gave electrons to the conduction band", "trapped_electrons": {"of_the_highest_filled_level": "In with 4 O has 25% (and gains 0.90 e), Zn with 3 O has 13% (and gains 0.27 e)", "closest_of_those_metals": "In–Zn at 2.71 Å, against 3.34 in the perfect film"}, "film's_change": {"furthest_move": "O by 0.95 Å", "move_over_0.5_Å": "1 O and 1 In", "bonds_broken": "1 In–O", "bonds_made": "1 Zn–O"}, "atoms_within_3.5_Å_xyz": "In -0.26 0.81 1.28; Zn 2.11 0.18 0.12; In 0.08 1.18 -2.17; Hf -1.86 -1.56 -0.61; O -1.80 0.10 -1.86; O -2.52 0.09 0.69; O 2.03 1.09 -1.63; O -0.39 -2.60 -1.37; O 2.56 -1.71 0.23; O -0.27 2.92 1.22; O -1.83 -2.47 1.23; O -1.13 2.76 -1.44; O 1.50 1.58 2.63; O -1.14 0.22 3.22; In -2.91 1.66 -0.78", "trapped_electrons'_Kohn–Sham_level_eV": {"r²SCAN": -0.9, "HSE06": -1.5, "DD-PBE0": -2.18, "HISS": -2.05, "HSE06, relaxed": -1.5}, "formation_energy_eV": {"r²SCAN": 4.18, "HSE06": 3.92, "DD-PBE0": 3.93, "HISS": 4.36, "HSE06, relaxed": 3.91}, "a_lower_form_one_hop_away": {"hop": "the vacancy moves", "barrier_in_r²SCAN_eV": 2.01, "formation_energy_eV": {"r²SCAN": 4.04, "HSE06": 3.93, "DD-PBE0": 3.94, "HISS": 4.45, "HSE06, relaxed": 3.93}}}], "level_(+2/0)_from_the_conduction_edge_eV": {"r²SCAN": 0.13, "HSE06": -0.05, "DD-PBE0": -0.37, "HISS": -0.35, "HSE06, relaxed": -0.08}, "that_level_with_the_lower_forms_one_hop_away_eV": {"r²SCAN": 0.92, "HSE06": 0.78, "DD-PBE0": 0.45, "HISS": 0.48, "HSE06, relaxed": 0.74}, "stable_charge_at_the_conduction_edge,_before_any_hop": {"r²SCAN": "+2", "HSE06": "0", "DD-PBE0": "0", "HISS": "0", "HSE06, relaxed": "0"}, "those_methods_agree_on_it": false, "levels_with_every_charge_at_the_chosen_site_eV": {"(+2/+1)": {"r²SCAN": 0.62, "HSE06": 0.54, "DD-PBE0": 0.21, "HISS": 0.29, "HSE06, relaxed": 0.5}, "(+1/0)": {"r²SCAN": -0.36, "HSE06": -0.63, "DD-PBE0": -0.95, "HISS": -1.0, "HSE06, relaxed": -0.67}}, "correlation_energy_U_there,_the_second_electron's_level_less_the_first's_eV": {"r²SCAN": -0.99, "HSE06": -1.16, "DD-PBE0": -1.16, "HISS": -1.3, "HSE06, relaxed": -1.17}, "notes": ["At charge +2, the film doesn't go back once the defect is undone, but in r²SCAN stays 0.13 eV over where it began.", "In HSE06, DD-PBE0, HISS and relaxed HSE06, the other charge is the stable one after that hop."], "note_on_the_runs": "A run of rough relaxations has up to four, with the time of all and the steps of the longest.", "run_times": ["rough r²SCAN relaxations of a search, in our DFT code, 44 runs (144 to 145 atoms): 67 to 2,291 s each on 4 vCPUs (AMD EPYC, Intel Xeon).", "relaxations with a learned potential, and not DFT, 2 runs (144 atoms): 6 to 8 s each on one shared H100.", "r²SCAN relaxation and single point, in our DFT code, 6 runs (144 to 145 atoms): 220 to 576 s each on 8 vCPUs (AMD EPYC, Intel Xeon).", "single points in HSE06, DD-PBE0, HISS, with the search for lower states, in our DFT code, 5 runs (144 to 145 atoms): 41 to 150 s each on one H100.", "HSE06 relaxation and single point, in our DFT code, 5 runs (144 to 145 atoms): 23 to 47 s each on one H100.", "the molecule O₂ in each method, in our DFT code (2 atoms): 559 s on 8 vCPUs (Intel Xeon).", "r²SCAN force constants by finite differences, in our DFT code (145 atoms): 585 s on 8 vCPUs (Intel Xeon).", "r²SCAN saddle search and single point, in our DFT code (144 atoms): 233 s on 8 vCPUs (AMD EPYC).", "single points in r²SCAN, HSE06, DD-PBE0, HISS, with the search for lower states, in our DFT code (145 atoms): 2,142 s on 32 vCPUs (AMD EPYC).", "single points in HSE06, with the search for lower states, in our DFT code (145 atoms): 621 s on 32 vCPUs (AMD EPYC)."]}